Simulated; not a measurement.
{"formula": "Ba3IrN3", "space_group": "P6_3/m", "property": "relaxed structure and formation energy", "method": {"name": "r²SCAN", "program": "dft", "known_error": "On compounds other than oxides and halides in our tests, it missed measured formation enthalpies by 0.06 eV per atom and volumes by 1.6% on average. Its competing phases and elements may have used any of our builds. Put on one zero, their energies agreed within 0.13 meV per atom in nine of ten, but about one magnetic run in fifty ended in another state."}, "notes": ["A learned potential took the relaxation's first steps, and DFT finished it. No distortion of lower symmetry was looked for, except any that an order of spins or orbitals brings, so the crystal may be unstable against one.", "The values with spin–orbit coupling rest on a further run, with no atom moved and the spins started along c. All the others leave it out.", "The hull is built from a list of measured and predicted phases of these elements, in the same method. Most of those were relaxed by a learned potential and then loosely by DFT, which in a few left the potential's cell as it was.", "In our tests the cohesive energies of 22 transition metals missed by 0.4 eV per atom on average, and a compound carries its elements' errors in proportion.", "The states at the Fermi level are averaged over about 0.1 eV.", "The formation energy is relative to bcc Ba, fcc Ir and N₂ molecules.", "Our list of phases has no other structure of this formula, so none was compared.", "The relaxed crystal is itself among the listed phases, one from the Materials Project.", "r²SCAN can give a metal moments that are too large, or that the real one lacks, and can choose the wrong order."], "structure": {"cell": {"a": 8.127, "c": 5.585}, "sites": [["Ba", "6h", 0.3634, 0.1007, 0.25], ["Ir", "2c", "1/3", "2/3", 0.25], ["N", "6h", 0.1134, 0.6849, 0.25]], "relaxed_in": "r²SCAN", "before_relaxation": {"source": "a calculated one from the Materials Project", "space_group": "P6_3/m", "cell": {"a": 8.179, "c": 5.627}, "sites": [["Ba", "6h", 0.3621, 0.0987, 0.25], ["Ir", "2c", "1/3", "2/3", 0.25], ["N", "6h", 0.1139, 0.6849, 0.25]]}}, "values": {"formation_energy_eV_per_atom": -0.619, "energy_above_hull_meV_per_atom": 52, "cohesive_energy_eV_per_atom": 4.56, "band_gap_eV": 0.0, "states_at_fermi_level_per_eV_per_atom": 0.3, "unenhanced_sommerfeld_coefficient_mJ_per_K2_per_mol_of_atoms": 0.7, "density_g_per_cm3": 6.72, "volume_Å3_per_atom": 22.81, "magnetic_order": "antiferromagnetic", "kind_of_order_is_decided_in_this_method": true, "net_moment_μB_per_formula_unit": 0.0, "formation_energy_with_spin_orbit_eV_per_atom": -0.62, "band_gap_with_spin_orbit_eV": 0.0, "states_at_fermi_level_with_spin_orbit_per_eV_per_atom": 0.33, "dimensions_of_bonding": 3, "is_polar": false, "nearest_neighbours_Å": {"Ir–N": 1.87, "Ba–N": 2.83}, "neighbours": {"Ba": "5 N at 2.83 to 2.97 Å", "Ir": "3 N at 1.87 Å [IrN₃ trigonal plane]", "N": "1 Ir at 1.87 Å and 5 Ba at 2.83 to 2.97 Å"}, "shortest_distances_of_other_pairs_Å": {"Ba–Ir": 3.41, "Ba–Ba": 3.84}, "lowest_mixture_of_other_formulas": [{"formula": "BaIrN", "space_group": "P4/mmm", "share_of_atoms": 0.429, "formation_energy_eV_per_atom": -0.702, "structure_is_from": "our own calculations"}, {"formula": "Ba12N7", "space_group": "P2/m", "share_of_atoms": 0.319, "formation_energy_eV_per_atom": -0.624, "structure_is_from": "our own calculations"}, {"formula": "BaN2", "space_group": "C2/c", "share_of_atoms": 0.252, "formation_energy_eV_per_atom": -0.68, "structure_is_from": "the Materials Project"}], "energy_above_that_mixture_meV_per_atom": 52}, "notes_on_the_results": {"notes": ["Through its 5 N, Ba shares edges with 6 Ba and 1 Ir, and corners with 8 Ba (Ba–N–Ba 83 to 174°) and 3 Ir. Through its 3 N, Ir shares edges with 3 Ba, and corners with 9 Ba.", "It has no gap, as the valence and conduction bands overlap, by at least 0.59 eV.", "With spin–orbit coupling it has no gap, as the valence and conduction bands overlap by at least 0.52 eV. Without it there is none, as they overlap by at least 0.59 eV. The two overlaps come from different k-points, so a change in them needn't all be the coupling's."]}, "run_times": {"relaxation_and_ground_state": ["The learned potential PET-MAD, first guess at the structure, which DFT may not use (14 atoms): 13 s on 4 vCPUs (AMD EPYC).", "r²SCAN single point, 4 runs (14 atoms): from 13 s (175 k-points, light settings) to 32 s (96 k-points, spin-polarised, light settings) on 4 vCPUs (AMD EPYC), summing to 80 s.", "r²SCAN single point, 13 runs (spin-polarised): from 8 s (14 atoms, 175 k-points, light settings) to 53 s (28 atoms, 126 k-points, light settings) on 16 vCPUs (AMD EPYC), summing to 4.3 min.", "r²SCAN relaxation, 6 runs (14 atoms, spin-polarised): from 11 s (175 k-points, 6 steps) to 81 s (288 k-points, 3 steps) on 16 vCPUs (AMD EPYC), summing to 4.5 min.", "r²SCAN single point with band energies, 3 runs (14 atoms, 324 k-points, spin-polarised): from 33 s (bands at 21 k-points) to 53 s (bands at 96 k-points) on 16 vCPUs (AMD EPYC), summing to 2.0 min.", "r²SCAN single point with density of states (14 atoms, 96 k-points, 768-point k-mesh for the density of states, spin-polarised): 29 s on 16 vCPUs (AMD EPYC).", "r²SCAN+SOC single point with density of states (14 atoms, 96 k-points, 768-point k-mesh for the density of states): 73 s on 16 vCPUs (AMD EPYC).", "r²SCAN+SOC single point with band energies (14 atoms, 96 k-points, bands at 10 k-points): 34 s on 16 vCPUs (AMD EPYC).", "Together these used 3.6 vCPU-hours."]}}